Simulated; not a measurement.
{"formula": "C4H8Br2CuN2O4", "space_group": "C2/c", "property": "band gap", "method": {"name": "HSE06, without phonons or spin–orbit coupling", "program": "dft", "known_error": "In our tests on nine magnetic oxides of copper, HSE06's gap was always wider than the measured one, by 1.4 eV on average."}, "notes": ["Whether the gap is direct is judged in the zone of the magnetic cell, which is twice as large as the crystal's primitive cell and folds its bands.", "Excitations within a partly filled d shell can absorb light far below this gap.", "The remaining notes are on the crystal's structure and ground state.", "r²SCAN+rVV10 can choose the wrong magnetic order, or give one to a crystal that really has none."], "values": {"band_gap_eV": 2.98, "gap_type": "indirect", "least_direct_gap_eV": 3.02, "sizes_of_the_largest_moments_within_atomic_spheres_μB": {"Cu": 0.7}}, "structure": {"cell": {"a": 17.216, "b": 5.637, "c": 10.611, "beta": 115.74}, "sites": [["N", "8f", 0.0863, 0.0409, 0.5424], ["H", "8f", 0.0505, 0.3445, 0.4185], ["H", "8f", 0.1085, 0.2708, 0.1576], ["H", "8f", 0.2056, 0.3778, 0.6028], ["H", "8f", 0.2294, 0.0375, 0.7702], ["Cu", "4c", 0.25, 0.25, 0], ["C", "8f", 0.0267, 0.1926, 0.4539], ["C", "8f", 0.0593, 0.1518, 0.088], ["O", "8f", 0.1685, 0.079, 0.5844], ["O", "8f", 0.2295, 0.4615, 0.1302], ["Br", "8f", 0.1138, 0.3575, 0.8188]], "relaxed_in": "r²SCAN+rVV10", "starting_structure": "a measured one from the Crystallography Open Database"}, "ground_state": {"method": "r²SCAN+rVV10", "program": "dft", "energy_above_hull_meV_per_atom": 340, "band_gap_eV": 1.37, "magnetic_order": "antiferromagnetic"}, "run_times": {"this_property": ["HSE06 single point with band energies (84 atoms, 8 k-points, bands at 4 k-points, spin-polarised): 78 s on 32 vCPUs (AMD EPYC)."]}}